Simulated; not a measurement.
{"formula": "MnS2", "space_group": "Pa-3", "property": "relaxed structure and ground state", "method": {"name": "r²SCAN+rVV10", "program": "dft", "in_general": "The crystal is relaxed with density functional theory in a plane-wave PAW code, using r²SCAN+rVV10, with spin. That is r²SCAN, a meta-GGA functional, with the nonlocal rVV10 term for dispersion forces. DFT starts from a learned potential's guess (PET-MAD or PET-OMat) where that lies near the starting structure, and from the starting structure too where the guess goes far. A few collinear magnetic orders are tried wherever a moment survives, and the relaxation keeps the starting symmetry unless such an order lowers it. All this is at 0 K, for perfectly ordered crystals, without zero-point energy, spin–orbit coupling or a Hubbard U."}, "structure": {"cell": {"a": 6.024}, "sites": [["Mn", "4a", 0, 0, 0], ["S", "8c", 0.3998, 0.3998, 0.3998]], "relaxed_in": "r²SCAN+rVV10", "starting_structure": "a measured one from the Crystallography Open Database", "before_relaxation": {"space_group": "Pa-3", "cell": {"a": 6.097}, "sites": [["Mn", "4a", 0, 0, 0], ["S", "8c", 0.4012, 0.4012, 0.4012]]}}, "values": {"volume_Å3_per_atom": 18.22, "density_g_per_cm3": 3.62, "formation_energy_eV_per_atom": -0.738, "cohesive_energy_eV_per_atom": 3.94, "band_gap_eV": 0.98, "least_direct_gap_eV": 1.21, "magnetic_order": "antiferromagnetic", "net_spin_moment_μB_per_formula_unit": 0.0, "largest_atomic_spin_moment_μB": 4.25}, "measured": ["The calculation began from the structure of COD 9008044 (Zeitschrift fur Kristallographie 89 182 1934)."], "notes_on_the_results": {"notes": ["Relaxed MnS₂: space group Pa-3, 12 atoms in the primitive cell, 18.22 Å³ per atom, 3.62 g/cm³", "Neighbours: Mn has 6 S at 2.56 Å [MnS₆ octahedron, angles 87 to 93°]. S has 1 S at 2.09 Å and 3 Mn at 2.56 Å.", "Formation energy: −0.738 eV per atom, from antiferromagnetic δ-Mn (space group Im-3m, lower in r²SCAN+rVV10 than its usual form) and orthorhombic S₈ (space group Fddd).", "Cohesive energy: 3.94 eV per atom, from free atoms. The elements' own are Mn 3.46, S 3.08. The calculated values leave out spin–orbit coupling, which lowers the cohesive energy of this crystal by 0.01 eV per atom, to 3.93. That estimate has only the changes in the elements' own cohesive energies.", "Magnetism: antiferromagnetic, with no net moment. Spins are opposed in 2/3 of the Mn–Mn pairs at 4.26 Å and in 1/3 at 6.02 Å. The moments within atomic spheres, whose radii are about 0.4 of each atom's shortest bond and so grow with it, are Mn ±4.25 μB.", "This is the lowest state found from seven collinear starts. On the structure relaxed from parallel spins, rougher runs with fewer k-points give the states these energies in meV per Mn, by the share of Mn–Mn pairs that are opposed: this order (2/3 at 4.30 Å and 1/3 at 6.08 Å), −116; 2/3 at 4.30 Å and none at 6.08 Å, −112; half at 4.30 Å and all at 6.08 Å, −99; half at 4.30 Å and 2/3 at 6.08 Å, −96; parallel, 0. With each relaxed and with the full k-points, this state lies 127 meV per Mn below parallel spins. In the rougher runs, another order has nearly this one's energy, and a gap in r²SCAN+rVV10 that is about 0.3 eV narrower. The list leaves out further states, from −84 up.", "This order shifts atoms by up to 0.02 Å, which is averaged out in the structure above. Before that averaging, Mn has 6 S at 2.53 to 2.58 Å.", "Band gap (r²SCAN+rVV10): 0.98 eV, indirect. The least direct gap is 1.21 eV. That is in the zone of the magnetic cell, which is twice as large as the crystal's primitive cell and folds its bands."]}, "run_times": {"this_calculation": ["The learned potential PET-OMat, first guess at the structure, which DFT may not use (12 atoms): 10 s on 4 vCPUs (Intel Xeon).", "r²SCAN+rVV10 single point, 5 runs (12 atoms, spin-polarised): from 10 s (54 k-points, light settings) to 28 s (4×4×4 k-mesh, light settings) on 4 vCPUs, summing to 82 s.", "r²SCAN+rVV10 single point, 10 runs (spin-polarised): from 8 s (12 atoms, 250 k-points) to 39 s (12 atoms, 256 k-points) on 16 vCPUs, summing to 3.4 min.", "r²SCAN+rVV10 relaxation, 4 runs (spin-polarised): from 33 s (24 atoms, 48 k-points, 2 steps) to 58 s (24 atoms, 24 k-points, 6 steps) on 16 vCPUs (AMD EPYC), summing to 3.0 min.", "r²SCAN+rVV10 single point with band energies, 3 runs (24 atoms, 128 k-points, spin-polarised): from 37 s (bands at 10 k-points) to 85 s (bands at 94 k-points) on 16 vCPUs (AMD EPYC), summing to 2.9 min.", "Together these used 2.6 vCPU-hours."]}}